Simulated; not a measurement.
{"reaction": "CH2Br2 → CHBr2 + H", "what": "Loss of H from dibromomethane as a radical, in the gas", "about": "Each species is calculated as one uncharged molecule in vacuum, in its lowest form found, whatever its form in a real solid, liquid or vapour. Molecules are chosen to fill series, and some have never been made.", "series": ["Loss of H from MH2Br2 as a radical, in the gas", "Loss of H from CH2Z2 as a radical, in the gas", "Loss of H from CHₙBr₄₋ₙ as a radical, in the gas"], "method": {"program": "The DFT code, in Gaussian basis sets, with all electrons and scalar relativity (X2C).", "structures": "Shapes, conformers and spins were searched with the learned potential OrbMol-v2. The lowest few of each spin were then relaxed in PBE0-D3(BJ), which also gave the harmonic vibrations. That used x2c-TZVPPall on C and H, and the energies' basis on other atoms.", "energies": "Single points on those structures, each with a search for lower electronic states, in x2c-TZVPPall (quadruple zeta from K on) with added diffuse functions, and with no counterpoise correction. Open shells are unrestricted, and so is a singlet where that lowers it. Each species has the spin that is lowest in ωB97M-V, which is the main method. ωB97M(2) is a double hybrid.", "CCSD(T)": "On restricted Hartree–Fock orbitals, in x2c-TZVPPall, plus MP2's change on going to x2c-QZVPPall with added diffuse functions. Hf to Hg instead have cc-pwCVTZ-PP and cc-pwCVQZ-PP, with core potentials. The valence is correlated, with any shells just under it, and the rest is frozen. It isn't extrapolated to a complete basis.", "thermal_terms": "An ideal gas at 1 bar, of rigid rotors with PBE0-D3(BJ)'s unscaled harmonic vibrations. The entropy of modes under about 100 cm⁻¹ is damped by Grimme's formula. Only one conformer counts, so entropies and free energies of floppy molecules are rough. All the methods share these terms, and the spin–orbit shift.", "charges_and_bond_orders": "Intrinsic charges and spin populations come from the DFT code's own form of intrinsic atomic orbitals, and bond orders are Wiberg–Mayer indices in similar orbitals.", "spin_orbit_coupling": "Only degenerate radicals' first-order lowering is counted, from their PBE0 orbitals, or for a free atom from the DFT code's built-in PBE atom."}, "check_against_measurements": "On 36 measured main-group bond enthalpies (nearly all to H, halogens or alkyls, and none of them to Ga or In), ωB97M-V is off by a mean of 10 kJ/mol (3.1%), and passes the marks that were set beforehand. Its changes between like molecules are 18% off, and 40 of the 40 clear ones have the right sign. The other methods' mean errors are PBE0-D3(BJ) 4.7% on 39, r²SCAN-D4 5.4% on 39, ωB97M(2) 3.3%, CCSD(T) 3.3% on 38. Cases that the two ωB97M functionals were probably fitted to don't count for those.", "check_of_the_search": "Of 139 random reactions that were searched again, with 2.5 times the effort and other random starts, 0 of 263 species and 2 of 32 saddles came out over 4 kJ/mol lower. The largest fall in a barrier was 41 kJ/mol (13%). The reaction enthalpies moved by a mean of 0.1 kJ/mol (0.04%). That leaves out 1 whose repeat hadn't ended.", "products_less_reactants": {"enthalpy_at_298_K_kJ_per_mol": {"ωB97M-V": 407.4, "PBE0-D3(BJ)": 389.9, "r²SCAN-D4": 383.8, "ωB97M(2)": 408.4, "CCSD(T)": 407.5}, "agreement": "The 5 values agree on its sign. They span 25 kJ/mol, or 6% of ωB97M-V's.", "its_parts_kJ_per_mol": {"ωB97M-V electronic energy": 436.6, "spin–orbit shift": 0.0, "PBE0-D3(BJ) zero-point energy": -35.7, "heating to 298 K": 6.5}, "PBE0-D3(BJ)_entropy_at_298_K_J_per_mol_K": 126, "ωB97M-V_Gibbs_energy_at_1_bar_kJ_per_mol": {"298 K": 370, "500 K": 343, "700 K": 316}, "D3(BJ)_dispersion's_part_of_PBE0's_value_kJ_per_mol": 1.4}, "the_broken_bond_in_PBE0-D3(BJ)": {"ligand": "H", "distances_Å": {"C–H": 1.083}, "bond_order": 0.92, "relaxed_force_constant_N_per_m": 556, "ligand's_intrinsic_charge_e": 0.23, "ligand's_Bader_charge_e": 0.09, "electronic_energy_to_part_the_unrelaxed_fragments_kJ_per_mol": 440, "their_relaxation_afterwards_kJ_per_mol": {"the rest": -21, "the ligand": 0}}, "ceilings_on_the_rate": {"method": "A rough ceiling, as no path was searched: the equilibrium constant, times the rate at which the two products would rejoin if every collision of hard spheres 5 Å across did so, and at most kT/h. A barrier to rejoining, a change of spin or the need to line up makes the real rate lower, perhaps by powers of ten. It's the forward rate alone, in the high-pressure limit, so a small molecule at a reactor's pressure can be far slower, and a surface far faster. The rates aren't checked against measurements, and an error of 10 kJ/mol changes one 8-fold at 300 °C. The methods share their entropies, whose error can be tenfold too, and isn't in the spread.", "200 °C": {"log10_of_the_rate_per_s": {"ωB97M-V": -27.7, "PBE0-D3(BJ)": -25.8, "r²SCAN-D4": -25.1, "ωB97M(2)": -27.8, "CCSD(T)": -27.7}, "spread_across_methods_in_powers_of_ten": 2.7, "in_ωB97M-V": {"set_by": "the products' parting", "ΔH_kJ_per_mol": 411, "log10_of_the_prefactor_of_exp(−ΔH/RT)_per_s": 17.6}}, "300 °C": {"log10_of_the_rate_per_s": {"ωB97M-V": -19.8, "PBE0-D3(BJ)": -18.2, "r²SCAN-D4": -17.7, "ωB97M(2)": -19.9, "CCSD(T)": -19.8}, "spread_across_methods_in_powers_of_ten": 2.2, "in_ωB97M-V": {"set_by": "the products' parting", "ΔH_kJ_per_mol": 412, "log10_of_the_prefactor_of_exp(−ΔH/RT)_per_s": 17.7}}, "400 °C": {"log10_of_the_rate_per_s": {"ωB97M-V": -14.3, "PBE0-D3(BJ)": -12.9, "r²SCAN-D4": -12.4, "ωB97M(2)": -14.4, "CCSD(T)": -14.3}, "spread_across_methods_in_powers_of_ten": 1.9, "in_ωB97M-V": {"set_by": "the products' parting", "ΔH_kJ_per_mol": 414, "log10_of_the_prefactor_of_exp(−ΔH/RT)_per_s": 17.8}}}, "species": [{"species": "CH2Br2", "name": "dibromomethane", "formula": "CH2Br2", "spin": "singlet", "starts_relaxed": {"by the learned potential": 16, "by DFT, until clearly higher": 3}, "in_PBE0-D3(BJ)": {"bonds_to_the_centre": [{"ligand": "H", "count": 2, "distances_Å": {"C–H": 1.083}, "bond_order": 0.92, "relaxed_force_constant_N_per_m": 556, "ligand's_intrinsic_charge_e": 0.23}, {"ligand": "Br", "count": 2, "distances_Å": {"C–Br": 1.92}, "bond_order": 1.01, "relaxed_force_constant_N_per_m": 256, "ligand's_intrinsic_charge_e": -0.02}], "angles_degrees": {"Br–C–Br": [114], "Br–C–H": [108], "H–C–H": [112]}, "centre's_charge_e": {"intrinsic": -0.43, "Bader": -0.01}, "dipole_moment_D": 1.43, "highest_filled_level_eV": -8.15, "orbital_gap_eV": 7.03, "zero_point_energy_kJ_per_mol": 74.2, "entropy_at_298_K_J_per_mol_K": 293, "strongest_harmonic_infrared_bands_[cm⁻¹,km/mol]": [[598, 3], [668, 94], [820, 4], [1214, 59], [3234, 3]], "atoms_Å": "C 0.000 0.000 0.000; H 0.200 -1.064 0.010; H 0.030 0.412 -1.001; Br 1.370 0.864 1.032; Br -1.770 0.271 0.693"}}, {"species": "CHBr2", "name": "dibromohydridocarbon", "formula": "CHBr2", "spin": "doublet", "⟨S²⟩_in_ωB97M-V": 0.755, "starts_relaxed": {"by the learned potential": 16, "by DFT, until clearly higher": 3}, "in_PBE0-D3(BJ)": {"bonds_to_the_centre": [{"ligand": "H", "count": 1, "distances_Å": {"C–H": 1.08}, "bond_order": 0.92, "relaxed_force_constant_N_per_m": 568, "ligand's_intrinsic_charge_e": 0.22}, {"ligand": "Br", "count": 2, "distances_Å": {"C–Br": 1.847}, "bond_order": 1.17, "relaxed_force_constant_N_per_m": 308, "ligand's_intrinsic_charge_e": 0.1}], "angles_degrees": {"Br–C–Br": [120], "Br–C–H": [117]}, "centre's_charge_e": {"intrinsic": -0.41, "Bader": -0.12}, "centre's_intrinsic_spin_population": 0.85, "dipole_moment_D": 0.72, "highest_filled_level_eV": -6.32, "orbital_gap_eV": 4.01, "zero_point_energy_kJ_per_mol": 38.4, "entropy_at_298_K_J_per_mol_K": 304, "strongest_harmonic_infrared_bands_[cm⁻¹,km/mol]": [[406, 24], [631, 5], [796, 116], [1176, 58], [3234, 2]], "atoms_Å": "C 0.000 0.000 0.000; H 0.570 -0.625 -0.671; Br 0.306 1.819 -0.097; Br -0.553 -0.769 1.586"}}, {"species": "H", "name": "hydrogen atom", "formula": "H", "smiles": "[H]", "spin": "doublet", "⟨S²⟩_in_ωB97M-V": 0.75}], "run_times": ["search over shapes, conformers and spins, with the learned potential OrbMol-v2, 2 runs (4 to 5 atoms): 16 to 17 s each on 4 vCPUs (AMD EPYC).", "PBE0-D3(BJ) relaxations and vibrations, in the DFT code, 3 runs (1 to 5 atoms): 4 to 159 s each on 4 vCPUs (AMD EPYC, Intel Xeon).", "single points in four functionals, with PBE0's charges and bond orders, in the DFT code, 3 runs (1 to 5 atoms): 7 to 72 s each on 4 vCPUs (AMD EPYC, Intel Xeon).", "CCSD(T) in a triple-zeta basis, and MP2 in a quadruple-zeta one, in the DFT code, 2 runs (4 to 5 atoms): 19 to 33 s each on 8 vCPUs (AMD EPYC).", "CCSD(T) in a triple-zeta basis, and MP2 in a quadruple-zeta one, in the DFT code (1 atoms): 2 s on 4 vCPUs (AMD EPYC).", "PBE0-D3(BJ) single points of the two unrelaxed fragments, in the DFT code (4 atoms): 8 s on 4 vCPUs (AMD EPYC)."]}